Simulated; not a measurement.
{"formula": "NaAlO2", "space_group": "Pna2_1", "property": "Raman spectrum", "method": {"name": "harmonic modes at Γ, from force constants, Born charges and Raman tensors by perturbation theory in r²SCAN, with Placzek's formula for a powder's areas at 532 nm and 300 K, off resonance", "program": "The DFT code, with our own scripts for the modes, their symmetries and their areas", "known_error": "In our tests on 40 insulators, half of 110 measured Raman lines were met within 1.4%, and nine in ten within 7%; the line of largest area was the one that is measured strongest in 8 of 10 crystals (whose spectra we took from memory), and no efficiency was set against a measured one."}, "notes": ["Strongest means of largest area. Widths aren't calculated, and a narrow line may stand taller.", "Only a few kinds of bond are examined in naming a mode's motion, so it may also stretch others.", "The remaining notes are on the crystal's structure and ground state.", "The gap in r²SCAN is typically 20 to 30% too narrow, by our tests."], "structure": {"cell": {"a": 5.388, "b": 7.007, "c": 5.202}, "sites": [["Na", "4a", 0.0674, 0.1227, 0], ["Al", "4a", 0.0621, 0.6259, 0.0174], ["O", "4a", 0.0333, 0.5785, 0.3487], ["O", "4a", 0.1229, 0.1728, 0.4454]], "relaxed_in": "r²SCAN", "starting_structure": "a calculated one from the Materials Project"}, "values": {"lines_allowed_by_symmetry": 45, "strongest_line_cm-1": 435, "strongest_line_percent_of_area": 38, "strongest_line_efficiency_1e-9_per_cm_per_sr": 14, "total_efficiency_1e-9_per_cm_per_sr": 36, "lines": [{"frequency_cm-1": 128, "symmetry": "A2", "area_percent_of_strongest": "<1", "kinetic_energy_and_motion": "O 48%, Na 33%, Al 19%"}, {"frequency_cm-1": 139, "symmetry": "A1", "area_percent_of_strongest": 5, "kinetic_energy_and_motion": "Na 68%, O 23%"}, {"frequency_cm-1": 145, "symmetry": "B1", "area_percent_of_strongest": "<1", "kinetic_energy_and_motion": "Na 45%, O 43%"}, {"frequency_cm-1": 159, "symmetry": "A2", "area_percent_of_strongest": "<1", "kinetic_energy_and_motion": "Na 97%"}, {"frequency_cm-1": 186, "symmetry": "A1", "area_percent_of_strongest": 14, "kinetic_energy_and_motion": "O 43%, Na 42%, Al 15%"}, {"frequency_cm-1": 191, "symmetry": "A2", "area_percent_of_strongest": 2, "kinetic_energy_and_motion": "O 58%, Na 34%"}, {"frequency_cm-1": 191, "symmetry": "B1", "area_percent_of_strongest": "<1", "kinetic_energy_and_motion": "Na 85%"}, {"frequency_cm-1": 198, "symmetry": "B2", "area_percent_of_strongest": "<1", "kinetic_energy_and_motion": "Na 71%, O 18%"}, {"frequency_cm-1": 200, "symmetry": "B2", "area_percent_of_strongest": "<1", "kinetic_energy_and_motion": "Na 95%"}, {"frequency_cm-1": 202, "symmetry": "A1", "area_percent_of_strongest": 6, "kinetic_energy_and_motion": "Na 72%, O 18%"}, {"frequency_cm-1": 222, "symmetry": "B1", "area_percent_of_strongest": 5, "kinetic_energy_and_motion": "Na 73%"}, {"frequency_cm-1": 233, "symmetry": "A2", "area_percent_of_strongest": 2, "kinetic_energy_and_motion": "Na 63%, O 24%"}, {"frequency_cm-1": 248, "symmetry": "A1", "area_percent_of_strongest": 13, "kinetic_energy_and_motion": "Na 63%, Al 22%, O 15%"}, {"frequency_cm-1": 251, "symmetry": "B2", "area_percent_of_strongest": 2, "kinetic_energy_and_motion": "Na 51%, O 38%"}, {"frequency_cm-1": 252, "symmetry": "A2", "area_percent_of_strongest": "<1", "kinetic_energy_and_motion": "Na 45%, O 32%, Al 23%"}, {"frequency_cm-1": 267, "symmetry": "B2", "area_percent_of_strongest": "<1", "kinetic_energy_and_motion": "O 47%, Na 45%"}, {"frequency_cm-1": 268, "symmetry": "B1", "area_percent_of_strongest": "<1", "kinetic_energy_and_motion": "O 75%, Al 16%"}, {"frequency_cm-1": 290, "symmetry": "B1", "area_percent_of_strongest": "<1", "kinetic_energy_and_motion": "Na 51%, O 38%"}, {"frequency_cm-1": 293, "symmetry": "A2", "area_percent_of_strongest": 3, "kinetic_energy_and_motion": "O 46%, Al 34%, Na 20%"}, {"frequency_cm-1": 299, "symmetry": "A1", "area_percent_of_strongest": 5, "kinetic_energy_and_motion": "O 79%, Na 21%"}, {"frequency_cm-1": 326, "symmetry": "B2", "area_percent_of_strongest": "<1", "kinetic_energy_and_motion": "O 87%"}, {"frequency_cm-1": 336, "symmetry": "A1", "area_percent_of_strongest": 15, "kinetic_energy_and_motion": "O 64%, Al 29%"}, {"frequency_cm-1": 369, "symmetry": "A2", "area_percent_of_strongest": 1, "kinetic_energy_and_motion": "O 93%"}, {"frequency_cm-1": 373, "symmetry": "B1", "area_percent_of_strongest": "<1", "kinetic_energy_and_motion": "O 66%, Al 29%"}, {"frequency_cm-1": 417, "symmetry": "B2", "area_percent_of_strongest": 6, "kinetic_energy_and_motion": "O 59%, Al 40%"}, {"frequency_cm-1": 420, "symmetry": "A1", "area_percent_of_strongest": 26, "kinetic_energy_and_motion": "O 52%, Al 47%"}, {"frequency_cm-1": 435, "symmetry": "A1", "area_percent_of_strongest": 100, "kinetic_energy_and_motion": "O 92%"}, {"frequency_cm-1": 440, "symmetry": "A2", "area_percent_of_strongest": "<1", "kinetic_energy_and_motion": "O 61%, Al 36%"}, {"frequency_cm-1": 450, "symmetry": "B1", "area_percent_of_strongest": 4, "kinetic_energy_and_motion": "O 70%, Al 28%"}, {"frequency_cm-1": 456, "symmetry": "B2", "area_percent_of_strongest": 1, "kinetic_energy_and_motion": "O 75%, Al 22%"}, {"frequency_cm-1": 513, "symmetry": "A2", "area_percent_of_strongest": 1, "kinetic_energy_and_motion": "Al 51%, O 49%"}, {"frequency_cm-1": 553, "symmetry": "B1", "area_percent_of_strongest": "<1", "kinetic_energy_and_motion": "O 61%, Al 38%"}, {"frequency_cm-1": 619, "symmetry": "A1", "area_percent_of_strongest": 8, "kinetic_energy_and_motion": "Al 72%, O 28%; stretches Al–O"}, {"frequency_cm-1": 622, "symmetry": "B2", "area_percent_of_strongest": 2, "kinetic_energy_and_motion": "Al 70%, O 30%; stretches Al–O"}, {"frequency_cm-1": 637, "symmetry": "B2", "area_percent_of_strongest": 2, "kinetic_energy_and_motion": "Al 69%, O 30%; stretches Al–O"}, {"frequency_cm-1": 648, "symmetry": "A2", "area_percent_of_strongest": 3, "kinetic_energy_and_motion": "Al 64%, O 36%; stretches Al–O"}, {"frequency_cm-1": 663, "symmetry": "B1", "area_percent_of_strongest": "<1", "kinetic_energy_and_motion": "Al 64%, O 35%; stretches Al–O"}, {"frequency_cm-1": 790, "symmetry": "A1", "area_percent_of_strongest": 12, "kinetic_energy_and_motion": "O 72%, Al 28%; stretches Al–O"}, {"frequency_cm-1": 793, "symmetry": "B1", "area_percent_of_strongest": 3, "kinetic_energy_and_motion": "O 73%, Al 27%; stretches Al–O"}, {"frequency_cm-1": 798, "symmetry": "B2", "area_percent_of_strongest": 2, "kinetic_energy_and_motion": "O 80%, Al 19%; stretches Al–O"}, {"frequency_cm-1": 817, "symmetry": "A2", "area_percent_of_strongest": 2, "kinetic_energy_and_motion": "O 74%, Al 26%; stretches Al–O"}, {"frequency_cm-1": 820, "symmetry": "A1", "area_percent_of_strongest": 5, "kinetic_energy_and_motion": "O 74%, Al 26%; stretches Al–O"}, {"frequency_cm-1": 824, "symmetry": "B2", "area_percent_of_strongest": 2, "kinetic_energy_and_motion": "O 92%; stretches Al–O"}, {"frequency_cm-1": 852, "symmetry": "A2", "area_percent_of_strongest": 3, "kinetic_energy_and_motion": "O 77%, Al 23%; stretches Al–O"}, {"frequency_cm-1": 876, "symmetry": "B1", "area_percent_of_strongest": "<1", "kinetic_energy_and_motion": "O 77%, Al 23%; stretches Al–O"}], "optical_modes_by_where_symmetry_allows_them": {"Raman": "12A2", "Raman and infrared": "11A1 + 11B1 + 11B2"}, "mean_electronic_permittivity": 2.49}, "ground_state": {"method": "r²SCAN", "program": "dft", "energy_above_hull_meV_per_atom": 0, "magnetic_order": "none"}, "notes_on_the_results": {"notes": ["In the vibration at 435 cm⁻¹, with the largest move of an atom taken as 0.1 Å, the first-order changes of length include +0.03 to +0.05 Å for Al–O (1.76 to 1.77 Å long) and −0.09 to −0.03 Å for Na–O (2.30 to 2.36 Å long, and changing most at 2.30).", "For the three strongest lines, the sites with at least 15% of the kinetic energy are: O1 (48%) and O2 (44%) in the A1 line at 435 cm⁻¹; Al (47%) and O2 (43%) in the A1 line at 420 cm⁻¹; O2 (39%), Al (29%) and O1 (26%) in the A1 line at 336 cm⁻¹. An element's sites are numbered in the structure's order.", "Polar modes are given at their transverse frequencies, with only the Raman area that is scattered within about 15 cm⁻¹ of those. Their longitudinal and oblique waves scatter at other frequencies, up to 922 cm⁻¹, and are left out of the lines, the total and the shares.", "A separate calculation of its harmonic spectrum, by frozen waves, found no imaginary mode at its own wavevectors."]}, "run_times": {"this_property": ["r²SCAN DFPT Γ-point phonons, permittivity and Born charges with their ground state (16 atoms, 54 k-points, further k-points of its own for the field's response): 27 s on 16 vCPUs (AMD EPYC).", "r²SCAN DFPT Raman tensors and χ⁽²⁾ with their ground state (16 atoms, 3×3×3 k-mesh, 80-point k-mesh for the density and further k-points of its own for the field's response): 23 s on 16 vCPUs (Intel Xeon).", "Together these used 13 vCPU-minutes."]}}